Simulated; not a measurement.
{"formula": "Mg2Ga2Te2S3", "space_group": "P-3m1", "property": "band gap under pressure", "method": {"name": "r²SCAN+rVV10, from cells of slightly less and more volume with the shape and atoms relaxed, at 0 K", "program": "dft", "known_error": "In our tests of r²SCAN on nine mostly stiff crystals without moments, the gap's dE/d ln V was on average 1.0 eV from the measured one and its dE/dP 7 meV per GPa, though a soft crystal's error per GPa can be many times that."}, "notes": ["Its molecules, chains or layers are only weakly bound to one another, so the modulus, and any slope per GPa, is rough.", "The slopes leave out spin–orbit coupling, which can change them.", "The remaining notes are on the crystal's structure and ground state.", "The gap in r²SCAN+rVV10 is typically 20 to 30% too narrow, by our tests.", "With spin–orbit coupling a gap in r²SCAN+rVV10 is usually too narrow, so it needn't be nearer the real one than the gap without."], "values": {"gap_slope_with_pressure_meV_per_GPa": -103, "gap_slope_with_log_volume_eV": 3.56, "least_direct_gap_slope_with_log_volume_eV": 1.13, "hydrostatic_bulk_modulus_GPa": 34.6}, "structure": {"cell": {"a": 3.939, "c": 16.008}, "sites": [["Mg", "2d", "1/3", "2/3", 0.0922], ["Ga", "2d", "1/3", "2/3", 0.6932], ["Te", "2d", "1/3", "2/3", 0.3878], ["S", "1a", 0, 0, 0], ["S", "2d", "1/3", "2/3", 0.83]], "relaxed_in": "r²SCAN+rVV10", "starting_structure": "a calculated one, made by putting other elements into a structure from the Materials Project or the Crystallography Open Database and relaxing it with the learned potential PET-OMat"}, "ground_state": {"method": "r²SCAN+rVV10", "program": "dft", "energy_above_hull_meV_per_atom": 22, "band_gap_eV": 1.59, "band_gap_with_spin_orbit_eV": 1.34, "magnetic_order": "none"}, "notes_on_the_results": {"notes": ["With 2% less and more volume (steps of 0.02 in ln V), and the shape and atoms relaxed, the pressure changes by +0.78 and −0.60 GPa, which is a bulk modulus of 34.6 GPa. Each 1% of volume changes a by 0.21% and c by 0.57%.", "The r²SCAN+rVV10 gap changes by −69 meV when squeezed and by +74 meV when stretched, so dE/d ln V is 3.56 eV and dE/dP is −103.0 meV per GPa.", "The least direct gap changes by −19 meV when squeezed and by +26 meV when stretched, so its dE/d ln V is 1.13 eV and its dE/dP is −32.7 meV per GPa."]}, "run_times": {"this_property": ["r²SCAN+rVV10 relaxation in a fixed cell, 7 runs (9 atoms, 225 k-points): from 5 s (1 step) to 15 s (4 steps) on 16 vCPUs (AMD EPYC), summing to 73 s.", "r²SCAN+rVV10 single point with band energies, 3 runs (9 atoms, 72 k-points, bands at 34 k-points): 10 to 11 s each on 4 vCPUs (AMD EPYC), summing to 31 s.", "Together these used 22 vCPU-minutes."]}}